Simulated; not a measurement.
{"material": "anatase TiO₂ with 1 Pb for Ti and 2 F for O in 8 formula units, in the lowest arrangement found, stress-free", "wanted": "its permittivity, soft modes and gap, as a capacitor's dielectric", "series": ["anatase TiO₂ with 1 M for Ti and 2 F for O in 8 formula units, in the lowest arrangement found, stress-free: M changes", "anatase TiO₂ with 1 Pb for Ti in 8 formula units, made neutral, in the lowest arrangement found, stress-free: what makes it neutral changes", "anatase TiO₂ with n times 1 Pb for Ti and 2 F for O, in the lowest arrangement found, stress-free: the share changes"], "method": "Plane-wave PAW DFT in VASP 6.6.1 (a patched build, r10), at 0 K and without spin, in a neutral periodic cell, Ti₇PbO₁₄F₂. It has a cutoff of 600 eV, mostly the GW potentials, a correction for Pulay stress, and 8 k-points, moved a quarter of a step off Γ. The learned potential PET-MAD relaxed all 30 distinct arrangements of the added and missing atoms. It then searched for distortions from 204 shaken starts, and PBEsol relaxed its lowest minimum. The arrangements had two searches, of which the second and longer favoured symmetric ones, and replaced the first only if PBEsol put it 3 meV per formula unit lower. Each functional relaxed the atoms and the lattice itself, and went on downhill wherever a vibration at Γ was unstable, alone or with a strain, whose stiffness was taken from the learned potential. So only distortions with this cell's period were tried. Force constants are by central differences: along all 69 directions in PBEsol, and along the soft and polar ones (14 in r²SCAN+rVV10 and 18 in the LDA) in the others, with PBEsol's between the rest. Optical permittivities and Born charges are by perturbation theory, which VASP doesn't have for meta-GGAs. So each permittivity that is labelled r²SCAN+rVV10 has that functional's structure and forces, but PBEsol's optical part and Born charges on that structure. For fields of 1 MV/cm, the atoms are relaxed at fixed strain under the field's forces on their zero-field Born charges, with the symmetry that the field leaves. Gaps are on a finer mesh through Γ. A hybrid's is for the r²SCAN+rVV10 structure, as PBEsol's gap there plus the hybrid's change from it on a coarse mesh. The dielectric-dependent hybrid is PBE0 with its share of exact exchange set to 1 over PBEsol's mean optical permittivity there.", "definitions": "Permittivities are relative and at fixed strain, for one domain with classical ions at 0 K, and have no part from moving walls, hopping defects or carriers. a, b and c are the conventional axes of the ideal anatase structure, as this cell deforms them. Where it shears them, values along a, b and c are along the three perpendicular directions that lie nearest to them. A mean is a third of the trace. A numerical range is for every force constant being 0.1 eV/Å² stiffer or softer, and a permittivity is given as over a value where a direction that carries a dipole is too flat to resolve. The permittivity between two fields is the change in electric displacement over the change in field, each applied to the relaxed cell. An axis's soft mode is the lowest transverse vibration that gives at least a tenth of the ions' permittivity along it, or else the one that gives most. Where several give about a tenth, a slight change in the forces can change which that is. A negative frequency is an imaginary one. A polar distortion is one that allows a polarisation which the ions on their ideal sites wouldn't, and may be only a dopant's off-centring. Shifts are from the nearest ideal sites, less the anions' mean shift. Their polarisation has no part from the electrons, and includes that of the atoms that move around a dopant or vacancy, which isn't ferroelectricity. Space groups hold within 0.012 Å, and coordinations are Hoppe's effective ones. A cell's framework is the bonds of the cations on Ti's sites, up to 1.3 times each one's mean length. The cell counts as its phase while it keeps most of the ideal framework's bonds, gains few others, and keeps roughly its shape, so it may be tilted, distorted, or rebuilt around a dopant.", "known_errors": ["Against measurements, where the first method is judged by marks that were set beforehand. In these checks alone, a cell with any polar distortion counts as having a 1/ε of 0, since none of the measured crystals is ferroelectric.", "1/ε of rutile, anatase, SnO₂ and GeO₂ at room temperature, in r²SCAN+rVV10, PBEsol and the LDA: 7 values are off by a mean 27%, 31% and 21%, or with signs −23%, −31% and −19% (mark 20%). That misses.", "1/ε of rutile, titanates and BaZrO₃ under 50 K, in r²SCAN+rVV10, PBEsol and the LDA: 6 values are off by a mean 32%, 49% and 31%, or with signs −27%, −49% and −2.7% (mark 20%). That misses.", "1/ε between undoped oxides or their axes, in r²SCAN+rVV10, PBEsol and the LDA: 20 changes are off by 23%, 24% and 26% of their mean size (mark 50%); the sign is right in 20, 20 and 20 of 20 (mark 80%). That passes. Scored again afterwards, with each polar cell's own permittivity: 20 changes are off by 24%, 26% and 26% of their mean size; the sign is right in 20, 19 and 20 of 20.", "1/ε with doping or alloying, in rutile, perovskites and MgO, where Al in rutile has only a sign, in r²SCAN+rVV10, PBEsol and the LDA: 7 changes are off by 132%, 122% and 136% of their mean size (mark 50%); the sign is right in 8, 5 and 7 of 10 (mark 80%). That misses. Scored again afterwards, with each polar cell's own permittivity: 7 changes are off by 62%, 72% and 63% of their mean size; the sign is right in 8, 6 and 7 of 10.", "SrTiO₃'s permittivity between ±1 MV/cm at room temperature, from a fit that is probably extrapolated, and which of two directions in rutile a field lowers more, in r²SCAN+rVV10, PBEsol and the LDA: 1 value is off by 39%, 54% and 17%, or with signs 39%, 54% and 17% (mark 30%); the sign is right in 1, 1 and 1 of 1 (mark 100%). That misses.", "Undoped oxides' soft modes at room temperature, in r²SCAN+rVV10, PBEsol and the LDA: 11 values are off by a mean 17%, 27% and 15%, or with signs −14%, −27% and −9% (mark 15%). That misses.", "Undoped oxides' lattice constants at room temperature, in r²SCAN+rVV10, PBEsol and the LDA: 12 values are off by a mean 0.2%, 0.3% and 1.2%, or with signs −0.2%, −0.3% and −1.2% (mark 0.5%). That passes.", "Undoped oxides' optical permittivity, which for the first method is PBEsol's on its structure, in r²SCAN+rVV10, PBEsol and the LDA: 7 values are off by a mean 15%, 16% and 15%, or with signs 15%, 16% and 15% (mark 10%). That misses.", "Undoped oxides' gaps, mostly optical ones, in HSE06, the dielectric-dependent hybrid, r²SCAN+rVV10, PBEsol and the LDA: 18 values are off by a mean 8%, 6%, 29%, 42% and 40%, or with signs −2.6%, 3.0%, −29%, −42% and −40% (mark 10%); 11 changes are off by 38%, 20%, 38%, 48% and 43% of their mean size (mark 50%); the sign is right in 10, 11, 10, 9 and 10 of 11 (mark 80%). That passes.", "A ferroelectric cell's permittivity is that of one frozen domain. So a dopant or strain that makes it more polar can lower it here, and yet raise it at room temperature, by bringing the Curie point nearer. No such permittivity has a check against measurements.", "A finer k-mesh moved a soft mode's force constant by up to 0.1 eV/Å² in rutile, anatase and SrTiO₃, which is about 3% of a permittivity of 100, and 30% of one of 1,000. Equivalent axes can differ by as much. Four cases were repeated whole on finer meshes, which moved their gaps by under 1%.", "In the first 63 repeats in Quantum ESPRESSO, with other potentials, PBEsol's 1/ε differed by a median 3%. Soft crystals differed more: KTaO₃'s permittivity was about 330 here and 2,500 there, and BaO's 109 and 75.", "A doped cell is one arrangement, and not an average over them. So the arrangement, and the cell's shape, can decide the sign of a change, and of a trend with the share.", "The learned potential slightly favours polar forms. Of the first 135 cells that were searched again from another seed, two ended lower, by 1 and 4 meV per formula unit. "], "static_permittivity_along_a_b_c": {"r²SCAN+rVV10": [48.4, 48.4, 25.8], "PBEsol": [51.4, 51.4, 27.0], "LDA": [42.1, 42.1, 24.8]}, "mean_static_permittivity": {"r²SCAN+rVV10": 40.8, "PBEsol": 43.3, "LDA": 36.3}, "optical_permittivity_along_a_b_c": {"PBEsol on the r²SCAN+rVV10 structure": [5.87, 5.87, 5.82], "PBEsol": [5.87, 5.87, 5.83], "LDA": [5.91, 5.91, 5.87]}, "along b (the most polarisable axis in PBEsol)": {"static_permittivity's_numerical_range": {"r²SCAN+rVV10": [45.4, 59.1], "PBEsol": [49.2, 55.6], "LDA": [40.4, 45.8]}, "permittivity_between_fields_of_±1_MV_per_cm": {"r²SCAN+rVV10": 47.2, "PBEsol": 50.8, "LDA": 41.8}, "polarisation_gained_in_each_field_uC_per_cm2": {"r²SCAN+rVV10": [4.09, 4.09], "PBEsol": [4.41, 4.41], "LDA": [3.61, 3.61]}, "energy_stored_in_each_field_J_per_cm3": {"r²SCAN+rVV10": [2.0, 2.0], "PBEsol": [2.17, 2.17], "LDA": [1.79, 1.79]}}, "soft_mode_along_a_b_c_per_cm": {"r²SCAN+rVV10": [47, 47, 105], "PBEsol": [66, 66, 102], "LDA": [190, 190, 107]}, "its_share_of_the_ions'_permittivity": {"r²SCAN+rVV10": [0.11, 0.11, 0.13], "PBEsol": [0.12, 0.12, 0.12], "LDA": [0.12, 0.12, 0.11]}, "the_cell's_lowest_and_highest_optical_vibration_per_cm": {"PBEsol": [53, 820]}, "gap_eV": {"r²SCAN+rVV10": 2.42, "PBEsol": 2.03, "LDA": 1.97, "HSE06": 3.31, "dielectric-dependent hybrid": 3.41}, "dielectric-dependent_hybrid's_share_of_exact_exchange": 0.171, "space_group": {"r²SCAN+rVV10": "P-42m", "PBEsol": "P-42m", "LDA": "P-42m"}, "a_b_c_A": {"r²SCAN+rVV10": [3.788, 3.788, 10.56], "PBEsol": [3.789, 3.789, 10.548], "LDA": [3.757, 3.757, 10.464]}, "angles_deg": {"r²SCAN+rVV10": [90.0, 90.0, 90.0], "PBEsol": [90.0, 90.0, 90.0], "LDA": [90.0, 90.0, 90.0]}, "volume_per_formula_unit_A3": {"r²SCAN+rVV10": 37.88, "PBEsol": 37.86, "LDA": 36.92}, "mean_polar_shift_of_Ti_along_a_b_c_A": {"r²SCAN+rVV10": [0.0, 0.0, 0.0], "PBEsol": [0.0, 0.0, 0.0], "LDA": [0.0, 0.0, 0.0]}, "what_explains_them_in_r²SCAN+rVV10": {"by_element": {"Ti": {"mean_bond_A": 1.922, "shortest_bond_A": 1.822, "coordination": 5.7, "largest_shift_A": 0.29, "mean_PBEsol_born_charge_along_a_b_c_e": [6.22, 6.22, 5.66]}, "Pb": {"mean_bond_A": 2.505, "shortest_bond_A": 2.498, "coordination": 6.0, "largest_shift_A": 0.0, "mean_PBEsol_born_charge_along_a_b_c_e": [3.01, 3.01, 3.9]}, "O": {"largest_shift_A": 0.7, "mean_PBEsol_born_charge_along_a_b_c_e": [-3.0, -3.0, -2.97]}, "F": {"largest_shift_A": 0.9, "mean_PBEsol_born_charge_along_a_b_c_e": [-2.25, -2.25, -0.97]}}, "framework's_bonds": {"ideal": 48, "lost": 2, "new": 0}, "valence_edge": {"over_the_mean_potential_at_the_oxygen_cores_eV": 122.52, "elements'_shares": {"O": 0.79, "Pb": 0.14, "Ti": 0.05}}, "conduction_edge": {"over_the_mean_potential_at_the_oxygen_cores_eV": 124.94, "elements'_shares": {"Ti": 0.98}}}, "changes": {"from": "anatase TiO₂, stress-free", "1000 over the mean static permittivity": {"r²SCAN+rVV10": 3.5, "PBEsol": 3.8, "LDA": 5.1, "methods_agree_on_the_sign": "yes"}, "the permittivity between fields of ±1 MV/cm along the most polarisable axis": {"r²SCAN+rVV10": -10.1, "PBEsol": -11.8, "LDA": -11.3, "methods_agree_on_the_sign": "yes"}, "the gap, in eV": {"r²SCAN+rVV10": -0.13, "PBEsol": -0.11, "LDA": -0.14, "HSE06": -0.38, "dielectric-dependent hybrid": -0.09, "methods_agree_on_the_sign": "yes"}}, "r²SCAN+rVV10_structure": {"cell_A": [[3.788, 3.788, 0.0], [3.788, -3.788, 0.0], [0.0, 0.0, -10.56]], "fractional_positions": {"Ti": "0.0000 0.5000 0.5000; 0.5000 0.0000 0.5000; 0.2396 0.2396 0.2769; 0.2396 0.7604 0.7231; 0.7604 0.2396 0.7231; 0.7604 0.7604 0.2769; 0.5000 0.5000 0.0000", "Pb": "0.0000 0.0000 0.0000", "O": "0.0000 0.5000 0.3115; 0.0000 0.5000 0.6885; 0.0000 0.0000 0.7614; 0.5000 0.0000 0.3115; 0.3009 0.3009 0.0968; 0.2450 0.2450 0.4638; 0.5000 0.0000 0.6885; 0.0000 0.0000 0.2386; 0.2450 0.7550 0.5362; 0.3009 0.6991 0.9032; 0.7550 0.2450 0.5362; 0.6991 0.6991 0.0968; 0.7550 0.7550 0.4638; 0.6991 0.3009 0.9032", "F": "0.5000 0.5000 0.7069; 0.5000 0.5000 0.2931"}}, "run_times": ["a search with the learned potential PET-MAD (24 atoms): 167 s on 16 vCPUs (Intel Xeon).", "a search with the learned potential PET-MAD (24 atoms): 207 s on 32 vCPUs (AMD EPYC).", "PBEsol relaxation in VASP, 2 runs (24 atoms): 164 to 187 s each on 16 vCPUs (AMD EPYC, Intel Xeon).", "PBEsol forces on displaced atoms in VASP (24 atoms): 990 s on 16 vCPUs (Intel Xeon).", "r²SCAN+rVV10 relaxation in VASP (24 atoms): 701 s on 16 vCPUs (Intel Xeon).", "PBEsol permittivity and Born charges by perturbation theory in VASP, 2 runs (24 atoms): 890 to 1,077 s each on 16 vCPUs (AMD EPYC).", "r²SCAN+rVV10 forces on displaced atoms in VASP (24 atoms): 2,024 s on 16 vCPUs (Intel Xeon).", "r²SCAN+rVV10 relaxation under constant forces in VASP (24 atoms): 1,142 s on 16 vCPUs (Intel Xeon).", "r²SCAN+rVV10 levels on a fine mesh in VASP (24 atoms): 644 s on 16 vCPUs (AMD EPYC).", "PBEsol relaxation under constant forces in VASP (24 atoms): 280 s on 16 vCPUs (AMD EPYC).", "PBEsol levels on a fine mesh in VASP, 2 runs (24 atoms): 279 to 506 s each on 16 vCPUs (AMD EPYC, Intel Xeon).", "LDA relaxation in VASP (24 atoms): 161 s on 16 vCPUs (AMD EPYC).", "LDA forces on displaced atoms in VASP, 3 runs (24 atoms): 125 to 352 s each on 16 vCPUs (AMD EPYC).", "LDA permittivity and Born charges by perturbation theory in VASP (24 atoms): 1,448 s on 16 vCPUs (Intel Xeon).", "LDA relaxation under constant forces in VASP (24 atoms): 226 s on 16 vCPUs (AMD EPYC).", "LDA levels on a fine mesh in VASP (24 atoms): 328 s on 16 vCPUs (Intel Xeon).", "HSE06 single point in VASP (24 atoms): 905 s on 32 vCPUs (AMD EPYC).", "dielectric-dependent hybrid single point in VASP (24 atoms): 610 s on 32 vCPUs (Intel Xeon)."]}